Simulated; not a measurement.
{"formula": "Zr5Ge2", "space_group": "C2/c", "property": "orbital make-up of the electronic states", "method": {"name": "r²SCAN, with Löwdin's projections of the states", "program": "our DFT code", "known_error": "In our tests on 61 crystals, our DFT code and VASP agreed within 0.05 eV on a centre and 1 point on a share nine times in ten, but another choice of orbitals often changes a share by 10 to 60% of itself, and typically moves a centre by 0.1 eV, or by 0.3 for an early metal's d and 0.7 for a metal's p."}, "notes": ["Our DFT code projects the states on free atoms' orbitals, made orthogonal by Löwdin's method, and our own script averages over energy, so counts and shares are approximate.", "A shell's centre is the mean energy of the middle 80% of its filled states, over all its element's atoms, and its marks are the means around their 10% and 90% points. Its count includes its share of the bonds, so a formally empty shell has one too.", "Energies are from the Fermi level, and states are counted down to −17 eV. A shell may have gaps between its marks, so its centre is a mean and needn't be a level. Weight in a distant band can pull a mark far out, and the centre too.", "Densities of states are of both spins, and are converged to about 5%, except beside narrow peaks and in dips. Those at the Fermi level are averaged over about 0.1 eV, so beside a steep edge they take in its tail.", "The rest of the states lies in shells that aren't named, such as most elements' outer s, or in no orbital, as between the atoms. Most metals' empty p shells aren't projected on, so their neighbours' counts and shares take in part of that weight."], "values": {"filled_shells": {"Zr 4d": {"electrons_per_atom": 3.1, "centre_eV": -1.56, "lower_mark_eV": -4.5, "upper_mark_eV": -0.3}, "Ge 4s": {"electrons_per_atom": 1.3, "centre_eV": -8.96, "lower_mark_eV": -9.6, "upper_mark_eV": -7.1}, "Ge 4p": {"electrons_per_atom": 3.1, "centre_eV": -2.87, "lower_mark_eV": -4.3, "upper_mark_eV": -1.4}}, "states_at_the_fermi_level_per_eV_per_atom": 0.74, "mean_states_per_eV_per_atom_in_ranges_from_the_fermi_level": {"−1.5 to 0 eV": 0.98, "−0.3 to 0 eV": 0.78, "0 to 0.3 eV": 0.74, "0 to 1.5 eV": 0.73}, "shares_at_the_fermi_level_percent": {"Zr 4d": 86, "Ge 4p": 5, "Ge 4s": 1, "the rest": 8}, "states_at_the_fermi_level_per_eV_per_atom_of_its_element": {"Zr 4d": 0.89, "Ge 4s": 0.014, "Ge 4p": 0.13}}, "structure": {"cell": {"a": 14.441, "b": 5.586, "c": 7.359, "beta": 95.68}, "sites": [["Zr", "4e", 0, 0.1462, 0.25], ["Zr", "8f", 0.0914, 0.3615, 0.9277], ["Zr", "8f", 0.2286, 0.0821, 0.3181], ["Ge", "8f", 0.1038, 0.1731, 0.5779]], "relaxed_in": "r²SCAN", "starting_structure": "a calculated one from the Alexandria database"}, "ground_state": {"method": "r²SCAN", "program": "our DFT code", "energy_above_hull_meV_per_atom": 107, "magnetic_order": "none"}, "notes_on_the_results": {"notes": ["Within 1.5 eV of the Fermi level the density of states, per eV and atom and averaged over about 0.1 eV, is highest (1.29) at −0.75 eV. It stays above half of that from −1.68 to +0.62 eV, which reaches beyond those 1.5 eV. Within 1.5 eV of the Fermi level it is lowest (0.64) at +0.65 eV."]}, "run_times": {"this_property": ["Our DFT code, r²SCAN single point with density of states (14 atoms, 245 k-points, 1,521-point k-mesh for the density of states): 74 s on 16 vCPUs (AMD EPYC)."]}}